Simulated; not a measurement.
{"material": "amorphous As₅Se₉₅", "family": "selector and phase-change alloys", "design": {"base": "Se", "second": "As", "second_percent": 5, "third": null, "third_percent": 0, "fourth": null, "fourth_percent": 0}, "nominal_atomic_percent": {"As": 5.0, "Se": 95.0}, "method": "A learned potential (a NEP) cooled 6 melts of about 99 atoms (starting temperature 1200 K) at 0.7 K/ps, under 0.3 GPa, and another, PET-MAD, annealed them. r²SCAN+rVV10 then relaxed each glass's atoms and volume at 0 K. The melts were cooled under a load, which was chosen to bring six trial glasses near their measured densities. So fast a quench leaves more disorder than a real glass has, and the composition may really crystallise or unmix. The cells were relaxed in r²SCAN+rVV10 at one k-point, without spin, first by VASP and then more tightly by our DFT code, which moved a cell's atoms by up to 2.45 Å. The density, the neighbours, the spectrum and HSE06's levels are our DFT code's, of the cells as it left them. The moduli, the formation energy and any dielectric constant are VASP's, of the cells as VASP had left them. A cell counts as relaxed if no force is over 0.15 eV/Å. A learned potential proposes how the ions follow a strain or a field, and directions in which it slides are pinned. That can leave one cell's modulus a fifth too high. The moduli are Voigt's averages, an upper bound. Neighbours are counted within 0.4 Å of the sum of their covalent radii but not across four-membered rings, and their means are over the atoms. The mean bond length averages each kind of bond's median. The formation energy is from the elements' crystals and molecules, whose runs had their own cutoff and k-meshes, with no correction. The electrons' responses are plain r²SCAN's. The spectrum is our DFT code's, of independent electrons on a 2×2×2 mesh, with the empty bands raised by HSE06's shift. Tauc's line is fitted where α is 100,000 to 400,000 per cm. The index is at 1550 nm, from that spectrum alone. The index leaves out the defects' absorption, below the Tauc gap or under 0.25 eV in r²SCAN. From that cut up to the foot of the range of Tauc's fit, or to 0.2 eV above the cut if that is higher, ε₂ is capped by a curve of Tauc's form, (1 − cut/E)², which is scaled to meet the spectrum there, so that ε₂ falls to zero with no step. That shape is a choice. The index's standard error holds the cut and the cap still. A nearly gapless cell's index can be a fifth from the others'. The gap between a cell's HSE06 levels is left out where its gap at Γ in r²SCAN+rVV10 is under 0.25 eV, as such a cell may have a lower state with spin. In plain r²SCAN the mean gap of the cells whose HSE06 gaps are given is 1.15 eV at Γ, but 1.06 eV on the spectrum's mesh, so a gap at Γ can overstate a cell's band gap.", "check_against_measurements": {"summary": "Against measurements on chalcogenide films and glasses, this method's mean error, and its root-mean-square error in a change, were: density 3% low and 4% (32 cases, and 1 with no value); Young's modulus 14% low and 20% (32 cases); index 7% high and 11% (18 cases); dielectric constant κ 4% high and 24% (8 cases, and 2 with no value); Tauc gap 22% low and 29% (27 cases). Over amorphous materials of all sorts, they were 1% high and 2% for 50 bond lengths, and 1% high and 13% for 53 coordination numbers. Between like materials the Tauc gap did no better than predicting no change. There were too few cases to judge dielectric constant κ. No formation energy or thermal conductivity was compared. The check didn't have the cap on the spectrum, or our DFT code's relaxation, spectra and levels, so the errors with those are untested.", "properties": {"density": {"bar": "met", "least_change_taken_as_resolved": "10%"}, "Young's modulus": {"bar": "missed, with an error in a change of 20%, against a bar of 13% and 44% for predicting no change", "least_change_taken_as_resolved": "22%"}, "refractive index": {"bar": "missed, with an error in a change of 11%, against a bar of 3.5% and 22% for predicting no change", "least_change_taken_as_resolved": "13%"}, "mean bond length": {"bar": "missed, with an error in a change of 2.7% among films, against a bar of 2% and 22% for predicting no change", "least_change_taken_as_resolved": "4%"}, "mean coordination number": {"bar": "missed, with an error in a change of 13% (15% among films), against a bar of 10% and 69% for predicting no change", "least_change_taken_as_resolved": "17%"}}, "failed": {"Tauc gap, between like materials": "an error in a change of 29%, against a bar of 9% and 24% for predicting no change"}}, "density_g_per_cm3": {"mean": 4.211, "standard_error": 0.035, "cells": 6}, "youngs_modulus_gpa": null, "refractive_index": {"mean": 2.657, "standard_error": 0.028, "cells": 6}, "static_dielectric_constant": {"mean": 7.951, "standard_error": 0.31, "cells": 2}, "tauc_gap_ev": {"mean": 1.513, "standard_error": 0.047, "cells": 6}, "mean_coordination": {"mean": 2.044, "standard_error": 0.003, "cells": 6}, "mean_bond_length_angstrom": {"mean": 2.365, "standard_error": 0.002, "cells": 6}, "formation_energy_ev_per_atom": {"mean": 0.078, "standard_error": 0.002, "cells": 6}, "reuss_lower_bound_on_youngs_modulus_gpa": null, "neighbours": {"As": {"Se": {"number": 2.967, "median_distance_angstrom": 2.421}}, "Se": {"As": {"number": 0.158, "median_distance_angstrom": 2.421}, "Se": {"number": 1.837, "median_distance_angstrom": 2.355}}}, "spectrum": {"note": "Near and below the gap it includes the defect states that so fast a quench leaves. There one cell's transition can dominate, and so coarse a mesh can exaggerate it.", "photon_energy_ev": [0.5, 1.0, 1.5, 2.0, 2.5, 3.0, 3.5, 4.0, 4.5], "epsilon_2": [0.0, 0.085, 0.527, 1.548, 4.712, 6.945, 8.055, 8.463, 7.75]}, "each_cells_hse06_gap_between_levels_at_gamma_ev": [null, 1.391, 2.047, 1.777, 1.222, 1.774], "hse06_shift_of_the_spectrum_ev": 0.561, "each_cells_refractive_index": [2.648, 2.752, 2.562, 2.602, 2.692, 2.683], "notes_on_the_results": {"why_null": "Values of youngs_modulus_gpa and reuss_lower_bound_on_youngs_modulus_gpa that aren't known to be sound are left out.", "remarks": ["Cell 1 gave no response to a field. As VASP had left it, its gap in r²SCAN is under 0.25 eV, which is too narrow for a finite field.", "Cell 2 gave no ions' response. The learned potential, which proposes the ions' moves, kept sliding into other minima.", "HSE06's highest filled and lowest empty levels at Γ may be a defect's.", "HSE06's shift is how much further apart it puts the six levels on each side of the gap, on average, than r²SCAN does.", "Tauc's line is fitted to the cells' mean r²SCAN spectrum of independent electrons, raised by HSE06's shift, where α is 100,000 to 400,000 cm⁻¹.", "The cells that have a spectrum have a mean density of 4.211 g/cm³.", "The index depends on the place and the shape of its cut. With a linear ramp from 0.2 eV below the cut to 0.2 eV above it, in place of the cap, it would be 2.666."]}, "run_times": ["melt and quench on a learned NEP in LAMMPS, and an anneal on PET-MAD-S 1.6, 6 runs (97 to 101 atoms): 695 to 1,061 s each on 4 vCPUs (AMD EPYC, Intel Xeon).", "r²SCAN+rVV10 relaxation in our DFT code, 6 runs (97 to 101 atoms): 85 to 914 s each on 8 vCPUs (AMD EPYC, Intel Xeon).", "r²SCAN optical spectrum and HSE06 levels in our DFT code, 6 runs (97 to 101 atoms): 119 to 436 s each on 16 vCPUs (AMD EPYC, Intel Xeon)."]}